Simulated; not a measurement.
{"formula": "Nb5GaGe2", "space_group": "I4/mcm", "property": "plasma frequency and Fermi velocity", "method": {"name": "r²SCAN", "program": "The DFT code and BoltzTraP2 26.3.1", "known_error": "In our tests on 28 metals, its plasma frequencies missed the measured ones by 13% in the median and were mostly too high, most of all in the magnets Fe and FeSn, at 1.7 and 2.6 times the measured."}, "notes": ["BoltzTraP2 interpolated the bands from 1221 irreducible k-points. The sums over the Fermi surface are at 300 K, without spin–orbit coupling. The plasma frequency is Drude's, unscreened. All electrons are taken to have one mean free path λ, which isn't calculated. Correlations that make electrons heavier are left out."], "values": {"plasma_frequency_eV": 2.48, "rms_fermi_velocity_1e5_m_per_s": 3.87, "resistivity_times_mean_free_path_1e-16_ohm_m2": 32.5, "lowest_plasma_frequency_eV": 2.47, "highest_plasma_frequency_eV": 2.48, "resistivity_times_mean_free_path_along_best_axis_1e-16_ohm_m2": 32.3, "resistivity_times_mean_free_path_along_worst_axis_1e-16_ohm_m2": 33.0}, "structure": {"cell": {"a": 6.708, "c": 12.01}, "sites": [["Nb", "4c", 0, 0, 0], ["Nb", "16l", 0.1638, 0.6638, 0.1518], ["Ga", "4a", 0, 0, 0.25], ["Ge", "8h", 0.366, 0.866, 0]], "relaxed_in": "r²SCAN", "starting_structure": "a calculated one from the Alexandria database"}, "ground_state": {"method": "r²SCAN", "program": "dft", "energy_above_hull_meV_per_atom": 0, "magnetic_order": "none"}, "notes_on_the_results": {"notes": ["The plasma frequency is 2.48 eV in the ab plane and 2.47 along c, with a root mean square of 2.48. On their own k-mesh, these sums have 0.26 states per eV and atom at the Fermi level.", "The resistivity times λ is 32.3 × 10⁻¹⁶ Ω m² in the ab plane and 33.0 along c, with a harmonic mean of 32.5."]}, "run_times": {"this_property": ["r²SCAN single point with band energies, 10 runs (16 atoms, 200 k-points): from 11 s (bands at 38 k-points) to 82 s (bands at 610 k-points) on 16 vCPUs (Intel Xeon), summing to 7.9 min.", "BoltzTraP2, band interpolation and Boltzmann transport, 5 runs (16 atoms): from 3 s (10 bands, 38 irreducible k-points) to 13 s (11 bands, 1,221 irreducible k-points) on 4 vCPUs, summing to 28 s.", "Together these used 2.1 vCPU-hours."]}}